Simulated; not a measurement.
{"subject": "Diffusion of one N adatom on Hf(0001)", "series": ["Adatoms on Hf(0001), in which the adatom changes", "N adatoms on metals' close-packed faces, in which the substrate's metal changes"], "substrate": "The cell has Hf₆₄ and one adatom, in 12.64 × 12.64 Å at 60°, and is 22.8 Å high. It was cut from the hcp crystal (a = 3.160 Å in PBEsol, and r²SCAN+rVV10's c/a of 1.577), with close-packed rows along x, and its lowest 32 atoms are held. The clean slab was relaxed in each semilocal method, also from one random shake, which found nothing lower by over 0.02 eV. No other reconstruction was tried, whatever the real face does.", "method": {"PBEsol": "Plane-wave PAW in the DFT code, with a cutoff of 510 eV (the middle of a smooth one), 3 × 3 k-points centred on Γ, Gaussian smearing of 0.15 eV extrapolated to zero, and a dipole correction. Sites and saddles were run without spin, unless a test of each found a lower magnetic state. Each site and saddle is converged to 0.03 eV/Å on DFT's own forces, and each saddle's DFT curvature along its path is negative or nearly zero, unless a doubt says otherwise. Forces had an SCF tolerance of 1e-6 eV an atom, which is looser than the default. Each energy had the default, and the program's search for lower electronic states. In a magnetic slab that search keeps the order of the slab's moments.", "r²SCAN+rVV10": "Converged in the same way at its own lattice constant (+0.8%), with a cutoff of 510 eV. Its points began at PBEsol's, and it had no search of its own for other sites or paths.", "RPBE": "Converged in the same way at its own lattice constant (+2.3%), with a cutoff of 510 eV. Its points began at PBEsol's, and it had no search of its own for other sites or paths.", "search": "The learned potential PET-MAD-S v1.6.0 and then PET-OMAD-S v1.0.0, corrected to this case's 17 PBEsol points, proposed the structures. From 6 unlike places it found 2 sites and traced 2 paths between sites. Exchange with the surface's atoms isn't covered. Every energy here is DFT's, but which sites a saddle joins, and the stability of each point in other directions, rest on that corrected potential.", "left_out": "The energies have no zero-point or thermal part, and no spin–orbit coupling. The cell is neutral, and the surface has no defects but those named."}, "known_errors": ["Against 87 measured barriers on flat faces, mostly of metals, r²SCAN+rVV10's median error is 26% (0.08 eV), more often too high than too low, which misses our mark of 20%. Between cases that share an adatom or a substrate and differ by over 0.1 eV, it has the right order in 169 of 186 pairs, with a mean error of 47% of the mean difference. The measurements have errors too, and those of different laboratories sometimes differ severalfold. On the 67 that all three have, the median errors are 25% in r²SCAN+rVV10, 26% in PBEsol and 19% in RPBE.", "Against 26 measured adsorption energies of metal atoms, nearly all on metals, r²SCAN+rVV10's median error is 26% (0.53 eV; always guessing the measured median gives 15%), and it binds too strongly in 21. That misses our mark of 10%.", "A harder search from other starts, begun on another potential, was made for 24 random cases of this sort. It changed none of 31 barriers by over 0.03 eV, and 2 more had a value in only one of the searches. Rearranged structures are only met by chance, and it met one over 0.1 eV below the usual search's lowest in 1 of those cases. In one its lowest site was 1.6 eV (20%) higher.", "In 15 random cases on flat metals, two more layers with a finer k-mesh and more vacuum changed barriers by a mean of 0.01 eV (2% of their mean size) and at most 0.03 eV, and adsorption energies by a mean of 0.04 eV (1% or less of their mean size) and at most 0.14 eV. In 1 case the larger cell gave no barrier. In one more the two cells' lowest sites were unlike structures, 2.8 eV apart.", "In 11 random cases on flat metals, a wider cell changed barriers by a mean of 0.01 eV (3% of their mean size) and at most 0.07 eV, and adsorption energies by a mean of 0.04 eV (1% of their mean size) and at most 0.11 eV. In one more the two cells' lowest sites were unlike structures, 1.1 eV apart."], "meanings": "An adsorption energy is from the clean slab and the free atom, and is negative where the atom binds. A barrier for hopping is the highest saddle on the lowest route that was found from the adatom's lowest site to a copy of it, less that site's energy. A structure counts as rearranged, and not as a site, if an atom of the slab has left its place, or if the adatom lies over 2 Å below where it would touch the slab from above (by covalent radii).", "doubts": ["Some of these results are doubtful; see the notes after them."], "energies_eV": {"barrier for hopping, in the easiest direction": {"PBEsol": 0.972, "r²SCAN+rVV10": 1.094, "RPBE": 1.02}, "adsorption energy": {"PBEsol": -8.63, "r²SCAN+rVV10": -8.125, "RPBE": -7.813}}, "agreement_between_methods": ["The barrier for hopping spans 0.122 eV among these 3 methods, or 12% of their mean size.", "The adsorption energy spans 0.817 eV among these 3 methods, or 10% of their mean size.", "They agree on the sign of each energy that more than one of them gives."], "rates_per_second": {"about": "At 25, 100, 250 and 400 °C, for crossing one copy of that saddle from the site that its barrier counts from, by transition-state theory with no tunnelling or recrossing. Every method takes PBEsol's prefactors, which treat the adatom alone, on a held slab, as a quantum harmonic oscillator. The prefactors haven't been checked against measurements, and an error of 0.1 eV in a barrier changes a rate 49-fold at 25 °C and 5.6-fold at 400 °C.", "hopping, in the easiest direction": {"prefactor": "2.7e13, 2.5e13, 2.3e13, 2.2e13 (from vibrations of 14.6, 15.6 and 15.6 THz at the site, and 8.0 and 20.8 THz across the saddle)", "PBEsol": "9.9e-4, 1.8e0, 9.9e3, 1.2e6", "r²SCAN+rVV10": "8.6e-6, 4.1e-2, 6.6e2, 1.4e5", "RPBE": "1.5e-4, 4.1e-1, 3.4e3, 5.1e5", "fastest_over_slowest": "1.2e2, 44, 15, 8.2"}}, "routes_in_PBEsol": {"barrier for hopping, in the easiest direction": "Routes of this height span the whole plane. On the corrected potential one of them has 2 moves, of 2.0 and 2.0 Å, and advances by (1.6, 2.7) Å."}, "sites_and_saddles_in_PBEsol": {"lowest site": {"place": "an fcc hollow (above no atom of the second layer)", "nearest_neighbours_A": "3 Hf at 2.02", "height_over_the_clean_slab's_outermost_atom_A": 1.04, "most_displaced_atom_of_the_slab": "Hf, by 0.17 Å", "adatom's_Hirshfeld_moment_muB": 0.0, "change_in_the_work_function_eV": -0.02, "atoms_around_the_adatom_A": "N 0.00 0.00 0.00; Hf -1.57 0.91 -0.88; Hf 1.57 0.91 -0.88; Hf 0.00 -1.82 -0.88; Hf 0.00 1.82 -3.36; Hf -1.58 -0.91 -3.37; Hf 1.58 -0.91 -3.37; Hf 3.20 -1.85 -1.06; Hf -3.20 -1.84 -1.06; Hf 0.00 3.69 -1.06"}, "saddle of the hop": {"energy_over_the_lowest_site_eV": 0.972, "place": "0.3 Å from a bridge", "nearest_neighbours_A": "2 Hf at 2.00, 1 Hf at 2.24", "height_over_the_clean_slab's_outermost_atom_A": 0.6, "most_displaced_atom_of_the_slab": "Hf, by 0.40 Å", "adatom's_Hirshfeld_moment_muB": 0.0, "change_in_the_work_function_eV": -0.04, "adatom's_rough_share_of_the_motion_along_the_path": 0.75, "atoms_around_the_adatom_A": "N 0.00 0.00 0.00; Hf -1.94 0.23 -0.42; Hf 1.94 0.23 -0.42; Hf 0.00 -2.14 -0.64; Hf 0.00 2.91 -0.54; Hf 0.00 1.00 -2.82; Hf -1.68 -1.57 -2.98; Hf 1.68 -1.57 -2.98; Hf 3.25 -2.51 -0.59; Hf -3.25 -2.51 -0.59"}, "other site 1": {"energy_over_the_lowest_site_eV": 0.028, "place": "an hcp hollow (above an atom of the second layer)", "nearest_neighbours_A": "3 Hf at 2.01", "height_over_the_clean_slab's_outermost_atom_A": 0.29, "most_displaced_atom_of_the_slab": "Hf, by 0.23 Å", "adatom's_Hirshfeld_moment_muB": 0.0, "change_in_the_work_function_eV": -0.08, "atoms_around_the_adatom_A": "N 0.00 0.00 0.00; Hf -1.74 -1.00 -0.15; Hf 0.00 2.00 -0.15; Hf 1.74 -1.00 -0.15; Hf 0.00 0.00 -2.48; Hf 3.21 1.85 -0.34; Hf 0.00 -3.71 -0.34; Hf -3.21 1.85 -0.34; Hf 1.59 -2.72 -2.64; Hf -1.59 -2.72 -2.63; Hf -3.15 -0.02 -2.63; Hf 1.56 2.74 -2.64; Hf 3.15 -0.02 -2.64; Hf -1.56 2.74 -2.64"}}, "clean_surface": {"work_function_eV": {"PBEsol": 4.44, "r²SCAN+rVV10": 4.34, "RPBE": 4.19}, "top_layer's_d_band_centre_from_the_Fermi_level_eV": {"PBEsol": {"Hf": 1.63}}, "largest_Hirshfeld_moment_of_an_atom_muB": {"PBEsol": 0.0, "r²SCAN+rVV10": 0.88, "RPBE": 0.59}}, "free_atom": {"moment_muB": {"PBEsol": 3.0, "r²SCAN+rVV10": 3.0, "RPBE": 3.0}}, "notes_on_the_results": {"doubts": ["For the saddle of the hop, the program warned in r²SCAN+rVV10 that it couldn't confirm the electronic state as the lowest.", "For the lowest site and other site 1, the program warned in RPBE that it couldn't confirm the electronic state as the lowest.", "The clean slab is magnetic in r²SCAN+rVV10 (up to 0.88 μB on an atom) and RPBE (up to 0.59 μB on an atom), but not in PBEsol. That magnetism may be an error of the functional, which its values then carry."]}, "run_times": ["r²SCAN+rVV10 relaxation of a bulk metal in the DFT code (2 atoms): 16 s on 8 vCPUs (AMD EPYC).", "r²SCAN+rVV10 relaxation of a clean slab (64 atoms): 4,021 s on 16 vCPUs (AMD EPYC).", "PBEsol relaxation of a bulk metal in the DFT code (2 atoms): 10 s on 8 vCPUs (AMD EPYC).", "PBEsol relaxation of a clean slab, 2 runs (64 atoms): 178 to 655 s each on 16 vCPUs (AMD EPYC).", "search for sites and paths on the learned potential PET-MAD-S v1.6.0 (65 atoms): 81 s on 8 vCPUs (Intel Xeon).", "PBEsol single points that steer the search in the DFT code, 3 runs (65 atoms): 15 to 22 s each on one H100.", "search for sites and paths on the learned potential PET-OMAD-S v1.0.0, corrected to the DFT points so far, 3 runs (65 atoms): 69 to 93 s each on 8 vCPUs (AMD EPYC, Intel Xeon).", "PBEsol points that settle a minimum, and its search for lower states, in the DFT code, 2 runs (65 atoms): 45 to 50 s each on one H100.", "PBEsol points that settle a saddle, and its search for lower states, in the DFT code (65 atoms): 58 s on one H100.", "PBEsol single point of a clean slab, with the search for lower states, in the DFT code (64 atoms): 1,041 s on 16 vCPUs (AMD EPYC).", "PBEsol states of a free atom in the DFT code (1 atoms): 15 s on 8 vCPUs (AMD EPYC).", "PBEsol single points for the adatom's vibrations in the DFT code, 2 runs (65 atoms): 30 to 31 s each on one H100.", "r²SCAN+rVV10 single point of a clean slab, with the search for lower states, in the DFT code (64 atoms): 2,522 s on 16 vCPUs (AMD EPYC).", "r²SCAN+rVV10 states of a free atom in the DFT code (1 atoms): 41 s on 8 vCPUs (AMD EPYC).", "r²SCAN+rVV10 points that settle a minimum, and its search for lower states, in the DFT code, 2 runs (65 atoms): 91 to 171 s each on one H100.", "r²SCAN+rVV10 points that settle a saddle, and its search for lower states, in the DFT code (65 atoms): 294 s on one H100.", "RPBE relaxation of a bulk metal in the DFT code (2 atoms): 22 s on 8 vCPUs (AMD EPYC).", "RPBE relaxation of a clean slab, 2 runs (64 atoms): 407 to 859 s each on 16 vCPUs (AMD EPYC).", "RPBE single point of a clean slab, with the search for lower states, in the DFT code (64 atoms): 3,040 s on 16 vCPUs (Intel Xeon).", "RPBE states of a free atom in the DFT code (1 atoms): 16 s on 8 vCPUs (AMD EPYC).", "RPBE points that settle a minimum, and its search for lower states, in the DFT code, 2 runs (65 atoms): 84 to 125 s each on one H100.", "RPBE points that settle a saddle, and its search for lower states, in the DFT code (65 atoms): 135 s on one H100."]}